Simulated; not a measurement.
{"formula": "Ca2Bi2Se5", "space_group": "P-3m1", "property": "point defect", "of": {"defect": "interstitial Se"}, "method": {"name": "r²SCAN+rVV10 supercell at one k-point, searched from several starting structures in PBEsol, corrected for its size, and set against HSE06's band edges", "program": "VASP 6.6.1, with our DFT code for the band edges and the permittivity, and pydefect 0.10.1 for the correction"}, "notes": ["Charges from +2 to −2 were calculated, in a supercell of 63 atoms whose images lie 11.0 Å apart. There, at one mean-value k-point, away from Γ, VASP relaxed 16 defect structures with PBEsol, and then, with r²SCAN+rVV10, the best at each charge that the defect held. A relaxation stops, often at its first step in the second functional, once it is predicted to gain under 4 meV more in the first or 8 meV in the second, and that gain is counted. One that runs out of steps may have up to 50 meV left. The size correction (after Kumagai and Oba) uses a static permittivity of 12 to 37 by axis.", "Each charge's spin was chosen at a k-point that splits degenerate levels, and in PBEsol unless another came close there, so a higher one may be the true one. Only its likeliest places were calculated, so a lower one may have been missed. Only the nearest neighbours are listed, so longer bonds may be left out.", "The remaining notes are on the crystal's structure and ground state.", "The ground state's two gaps alone don't show whether spin–orbit coupling has inverted the bands.", "Without spin–orbit coupling, the gap in r²SCAN+rVV10 of a compound of Pb, Bi or Po can be far wider than the real one, as it is in PbTe and Bi₂Te₃.", "With spin–orbit coupling a gap in r²SCAN+rVV10 is usually too narrow, unless the bands are inverted, so it needn't be nearer the real one than the gap without."], "structure": {"cell": {"a": 4.163, "c": 16.638}, "sites": [["Ca", "2d", "1/3", "2/3", 0.1027], ["Bi", "2c", 0, 0, 0.3227], ["Se", "1a", 0, 0, 0], ["Se", "2d", "1/3", "2/3", 0.4147], ["Se", "2d", "1/3", "2/3", 0.7955]], "relaxed_in": "r²SCAN+rVV10", "starting_structure": "a calculated one, made by putting other elements into a structure from the Materials Project or the Crystallography Open Database and relaxing it with the learned potential PET-OMat"}, "values": {"host_band_gap_eV": 1.44, "stable_charges": [2, 0], "transition_levels": [{"charges": "+2/0", "above_valence_band_eV": 0.39, "below_conduction_band_eV": 1.05}], "formation_energy_with_fermi_level_at_valence_band_top_eV": {"+2": 0.71, "+1": 1.32, "0": 1.5, "-1": 3.55, "-2": 4.52}, "formation_energy_with_fermi_level_in_mid_gap_eV": 1.5, "growth_for_these_energies": {"favours_the_defect": "most", "chemical_potentials_from_elements_at_0_K_eV": {"Se": 0.0}, "in_equilibrium_with": ["the phases into which the crystal would decompose, in its place", "elemental Se"]}, "opposite_growth": {"chemical_potentials_from_elements_at_0_K_eV": {"Se": -0.73}, "in_equilibrium_with": ["the phases into which the crystal would decompose, in its place", "elemental Bi", "solid Bi₂Se₃ from the Materials Project"], "adds_to_formation_energy_eV": 0.73}, "capture_of_a_carrier": {"charge_before": 2, "captures": "electron", "zero_phonon_line_eV": 0.83, "relaxation_energy_eV": 0.76, "mean_phonon_energy_meV": null, "huang_rhys_factor": null, "classical_barrier_to_nonradiative_capture_eV": null, "emission_peak_if_radiative_eV": null, "emission_width_at_300_K_eV": null}}, "ground_state": {"method": "r²SCAN+rVV10", "program": "our DFT code", "energy_above_hull_meV_per_atom": 15, "magnetic_order": "none"}, "notes_on_the_results": {"notes": ["Aligned by the mean electrostatic potential, HSE06's valence-band top lies 0.20 eV below r²SCAN+rVV10's, and its conduction-band bottom 0.05 eV above r²SCAN+rVV10's, whose gap is 1.19 eV with the supercell's settings. These values leave out spin–orbit coupling, which narrows the ground state's gap by 0.69 eV. Unless it is said below, a deep level stays put while those edges move, so its depth changes by that edge's shift.", "The level (+2/0) takes more than one electron at once (negative U), and there the charge +1 lies 0.22 eV higher. No negative state was found to be stable in the gap (though the crossing (0/−2) lies only 0.07 eV inside the conduction band).", "At a charge of 0, it has 1 Se at 2.38 Å and 1 Bi at 2.71 Å, and one Se atom has moved 1.2 Å away from it. At a charge of +2, it has 3 Se at 2.39 to 2.56 Å.", "At a charge of −2 it or the atoms near it can rearrange, but the best such structure that was found misses being stable by 0.13 eV where it comes nearest: it has 2 Bi at 2.73 Å and 6 Se at 3.08 to 3.14 Å.", "These energies put the crystal 15 meV per atom above its competing phases of other formulas, which is within the functional's error, so it is taken as level with them, which narrows the chemical potentials' range or fixes them.", "At a charge of +2 the defect can capture an electron from the conduction-band bottom, which frees 0.83 eV. The atoms then rearrange, by 47.4 amu^½ Å in mass-weighted distance, and give 0.76 eV to phonons, so the emission peaks at 0.07 eV. Of that relaxation, 0.03 eV is the correction for the cell's size, mostly for the ions' polarisation beyond it. The motion and its forces are only those within the cell. An atom moves by 1.5 Å or more, so that distance is too long if a like site lies nearer. By the forces that set off that motion, the phonons' mean energy is 13 meV, and so the Huang–Rhys factor is 58. That makes the band 0.24 eV wide at half its height in the cold, and 0.47 eV at 300 K. The two states' parabolas cross 0.00 eV up, which is the classical barrier to capture without light. Any error in HSE06's gap passes into these energies. This capture is at the level (+2/+1), 0.61 eV above the valence-band top and 0.83 eV below the conduction-band bottom. That isn't among the levels above, since the state at a charge of +1 misses being stable by 0.22 eV where it comes nearest. In that state, with one unpaired electron and 49% of the atoms' spin on three Se, it has 1 Se at 2.34 Å and 1 Bi at 2.78 Å, and one Se atom has moved 1.2 Å away from it. One pair of parabolas doesn't describe so long a move, so the phonons' energy, the Huang–Rhys factor and the barrier can't be trusted. By these energies so much of what the capture frees goes to phonons that it would hardly give light, so its peak and width are only for information. In our tests in GaN, this method's emission peaks were 0.15 to 0.9 eV too low."], "on_the_method": {"known_error": "This sort of defect wasn't checked systematically, but donors' levels deeper than 0.1 eV were 0.4 eV from measured ones on average, and anion vacancies' 0.6 eV; formation energies were 0.5 eV off for Schottky and Frenkel pairs, nearly all in halides, and a like calculation of neutral oxygen vacancies was 0.8 eV off."}}, "run_times": {"this_property": ["Our DFT code, r²SCAN single point, 2 runs (9 atoms): 6 s (36 k-points) and 13 s (225 k-points) on 4 vCPUs (AMD EPYC).", "Our DFT code, r²SCAN single point with band energies, 2 runs (9 atoms, 36 k-points): 7 s (bands at 5 k-points) and 18 s (bands at 59 k-points) on 4 vCPUs (AMD EPYC).", "Our DFT code, HSE06 single point (9 atoms, 98 k-points): 47 s on 16 vCPUs (AMD EPYC).", "Our DFT code, r²SCAN single point with band energies (9 atoms, 98 k-points, bands at 4 k-points): 9 s on 4 vCPUs (AMD EPYC).", "Our DFT code, r²SCAN DFPT Γ-point phonons, permittivity and Born charges with their ground state (9 atoms, 144 k-points, further k-points of its own for the field's response): 55 s on 16 vCPUs (AMD EPYC).", "pydefect, finite-size charge corrections, 17 runs: 2 to 3 s each on 4 vCPUs (AMD EPYC), summing to 47 s.", "Its runs, timed or not, include those on the perfect crystal, and any on an element, but not those behind its hull of competing phases."]}}